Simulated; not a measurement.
{"formula": "Sc6CuZn5", "space_group": "Cmmm", "property": "optical response and colour of a metal", "method": {"name": "r²SCAN", "program": "dft", "known_error": "In our tests on 21 metals, its reflectance near 633 nm missed the measured one by 4 percentage points in the median, but by 19 to 28 in copper, TiN and AuAl₂, and in an earlier test by 38 in VN."}, "notes": ["The spectrum is that of independent particles, without local fields or spin–orbit coupling. The free electrons' damping isn't calculated, but taken as 0.1 eV. The transitions between bands are smeared by 0.1 eV, and their lifetimes, which would smooth peaks and dips, are left out.", "A reflectance is a flat surface's at normal incidence, and the colour is that of its mirror reflection in daylight. They and ε are means over polarisations. The film is free-standing and has that mean ε, and the sunlight is AM1.5G. The sphere is far smaller than the wavelength, and a value for a range is a mean over photon energy.", "The lowest plasmon is taken as the first energy at which ε₁ rises through zero with an ε₂ under 2, or under 5 if that zero is sharp. The strongest peak of energy loss can lie far higher. Over 8 eV ε₁ often grazes zero, so the plasmon can be many eV wide, and another zero could have counted. Its energy hasn't been tested against measurement."], "structure": {"cell": {"a": 4.69, "b": 14.061, "c": 6.632}, "sites": [["Sc", "4k", 0, 0, 0.2448], ["Sc", "8n", 0, 0.3356, 0.2472], ["Cu", "2b", 0.5, 0, 0], ["Zn", "2c", 0.5, 0, 0.5], ["Zn", "4i", 0, 0.1689, 0], ["Zn", "4j", 0, 0.1681, 0.5]], "relaxed_in": "r²SCAN", "starting_structure": "a calculated one from the Alexandria database"}, "values": {"unscreened_plasma_energy_of_free_electrons_eV": 4.43, "least_unscreened_plasma_energy_over_polarisations_eV": 4.33, "polarisation_of_plasmon_and_onset": "none, as they are those of the mean ε", "lowest_plasmon_eV": 13.32, "interband_onset_eV": null, "reflectance_percent": {"450 nm": 45, "550 nm": 46, "633 nm": 47, "650 nm": 48}, "permittivity_at_633_nm": {"ε1": 1.6, "ε2": 15}, "interband_ε2": {"0.5 eV": 11, "0.75 eV": 4.5, "1 eV": 4.7, "1.25 eV": 14, "1.5 eV": 18, "2 eV": 15, "3 eV": 11, "5 eV": 8.3}, "colour_CIELAB": {"L*": 74, "a*": 0, "b*": 2, "C*": 2}, "sunlight_absorbed_by_an_opaque_piece_percent": 48, "daylight_through_a_10_nm_film_percent": 31, "width_of_hyperbolic_range_eV": 0.0, "absorption_of_a_small_sphere_in_water_um2_per_um3": {"400 to 700 nm": 18, "700 to 1350 nm": 8.9}, "mean_interband_ε2_from_800_to_2500_nm": 9.3}, "ground_state": {"method": "r²SCAN", "program": "dft", "energy_above_hull_meV_per_atom": 4, "magnetic_order": "none"}, "notes_on_the_results": {"notes": ["The free electrons' plasma energy is 4.43 eV (4.6 along a, 4.4 along b and 4.3 along c). The mean ε₁ first rises through zero at 1.08 eV, but with an ε₂ of 7.8 that is too damped to count as a plasmon. The lowest zero that is sharp, or has little loss, is the plasmon at 13.32 eV.", "Up to 8 eV, the mean ε₂ of the transitions between bands has local peaks of 18 at 1.5 eV and 11 at 6.1 eV. It is already over 1 at 0.3 eV, the lowest energy that is looked at, so no onset is given. A clear window, in which it stays under 1 just above the plasmon, is looked for only where the plasmon lies under 5 eV.", "Between 0.5 and 5 eV, a small sphere of it in water absorbs with its most prominent peak at 1.02 eV, where its cross-section for each volume is 16 μm² per μm³ and ε is −4.0 + 6.8i for the polarisation that absorbs most. By 5 eV that cross-section has risen further, to 55. The sphere's plasmon needs ε₁ near −3.5 and a small ε₂.", "From 4.59 eV to 4.77 eV, ε₁ is negative for one polarisation and positive for another, and that is the widest of several such stretches. But to count as hyperbolic it has to be larger in size than ε₂ in both, and no such range is 0.05 eV wide. Within that stretch it comes nearest at 4.63 eV, where ε is 0.09 + 8.6i along a, 0.10 + 8.5i along b and −0.09 + 8.2i along c."]}, "run_times": {"this_property": ["r²SCAN single point with independent-particle optics (12 atoms, 270 k-points, 135-point k-mesh for the optics, 170 bands, k·p interpolation between the k-points): 2.0 min on 4 vCPUs (AMD EPYC)."]}}